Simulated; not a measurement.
{"formula": "V7O13", "space_group": "P-1", "property": "vacancy", "of": {"defect": "V vacancy", "site": ["V", "2i", 0.2165, 0.7816, 0.5532], "charge": 0}, "method": {"name": "r²SCAN+U (U = 1 eV on V) supercell, relaxed in a fixed cell", "program": "dft", "known_error": ""}, "notes": ["It is in a ferromagnetic supercell of 120 atoms that repeats every 10.1 Å.", "No start put an electron or a hole on a chosen atom, so a lower state in which one is trapped may have been missed.", "With a U, the energy of elemental V has a shift that is fitted to measured formation enthalpies.", "In the compound the chemical potential of V is at most its element's, and wherever it is lower, the vacancy costs less by as much.", "An element's sites are numbered in the order in which the structure lists them.", "The remaining notes are on the crystal's structure and ground state.", "r²SCAN+U can choose the wrong magnetic order, or give one to a crystal that really has none."], "caution": "The crystal's structure or ground state is in some doubt; see the notes after the results.", "structure": {"cell": {"a": 5.463, "b": 6.952, "c": 11.217, "alpha": 83.02, "beta": 90.13, "gamma": 72.36}, "sites": [["V", "1a", 0, 0, 0], ["V", "1c", 0, 0.5, 0], ["V", "2i", 0.207, 0.2818, 0.5602], ["V", "2i", 0.2165, 0.7816, 0.5532], ["V", "2i", 0.2013, 0.9949, 0.2946], ["V", "2i", 0.1967, 0.4869, 0.2854], ["V", "2i", 0.4102, 0.2532, 0.8591], ["V", "2i", 0.3901, 0.7603, 0.8522], ["O", "2i", 0.032, 0.4238, 0.8309], ["O", "2i", 0.0531, 0.5674, 0.5925], ["O", "2i", 0.1134, 0.7319, 0.9478], ["O", "2i", 0.1258, 0.7365, 0.3779], ["O", "2i", 0.1599, 0.8551, 0.7085], ["O", "2i", 0.1943, 0.0546, 0.4749], ["O", "2i", 0.2383, 0.9084, 0.137], ["O", "2i", 0.2859, 0.0313, 0.8968], ["O", "2i", 0.3257, 0.2152, 0.2508], ["O", "2i", 0.3642, 0.3299, 0.0141], ["O", "2i", 0.4213, 0.1881, 0.6794], ["O", "2i", 0.4575, 0.3376, 0.4449], ["O", "2i", 0.5075, 0.4871, 0.796]], "relaxed_in": "r²SCAN+U (U = 1 eV on V)", "starting_structure": "a calculated one from the Materials Project"}, "values": {"formation_energy_with_its_atom_put_in_its_element_eV": 4.05, "the_same_with_no_atom_moved_eV": 8.5, "element_as": "V's fitted energy", "change_of_net_moment_muB": -5.0}, "ground_state": {"method": "r²SCAN+U", "program": "dft", "energy_above_hull_meV_per_atom": 4, "magnetic_order": "ferromagnetic"}, "notes_on_the_results": {"notes": ["Of the sites that DFT relaxed, the cheapest is V4.", "Relaxing moves the nearest atoms: 4 O by 0.18 Å outwards on average.", "The vacancy is set against the supercell relaxed without it, which lies 0.10 eV under the undistorted crystal. A learned potential (PET-OMat) finds the crystal itself ready to distort, as DFT does, so DFT started from the undistorted crystal. Other minima weren't looked for, and one may be lower. Also relaxed: V3, 0.31 eV higher (its largest move is V's 0.24 Å and its shortest new contact is O–V at 1.67 Å); V6, 0.43 eV higher (its largest move is O's 0.34 Å); V2, 0.59 eV higher (its largest move is O's 0.21 Å); V5, 0.66 eV higher; V7, 0.93 eV higher; V8, 0.94 eV higher; V1, 1.09 eV higher. That comparison is only on the relaxation's coarser k-points.", "The remaining notes are on the crystal's structure and ground state.", "The crystal comes out as a metal with its U, which suits insulators: a U favours moments, and an order of charges or orbitals that would open a gap can be missed."]}, "run_times": {"this_property": ["Choice of a supercell: 1 s on 16 vCPUs (Intel Xeon).", "The learned potential PET-OMat, relaxations of a supercell with a vacancy (119 atoms, 8 defect positions): 2.2 min on 16 vCPUs (AMD EPYC).", "r²SCAN+U relaxation in a fixed cell, 9 runs (12 k-points, spin-polarised): from 5.6 min (119 atoms, 12 steps) to 50 min (119 atoms, 36 steps) on 16 vCPUs, summing to 3.3 h.", "r²SCAN+U single point, 2 runs (spin-polarised): 3.0 min (40 atoms, 432 k-points) and 3.6 min (119 atoms, 12 k-points) on 16 vCPUs (AMD EPYC).", "r²SCAN+U single point (40 atoms, 36 k-points, spin-polarised): 1.9 min on 4 vCPUs (AMD EPYC 9R45).", "r²SCAN+U single point, 2 runs (144 k-points, spin-polarised): 57 min (119 atoms) and 64 min (120 atoms) on 32 vCPUs (Intel Xeon).", "Together these used 120 vCPU-hours.", "Its runs, timed or not, include those on the perfect crystal, but not any shared ones behind its element's energy."]}}